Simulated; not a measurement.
{"formula": "TiSi2", "space_group": "Fddd", "property": "relaxed structure and ground state", "method": {"name": "PBE", "program": "VASP 6.6.1", "in_general": "The crystal is relaxed with density functional theory in VASP, a plane-wave PAW code, using PBE, a GGA functional, with spin. DFT starts from a learned potential's guess (PET-MAD or PET-OMat) where that lies near the starting structure, and from the starting structure too where the guess goes far. A few collinear magnetic orders are tried wherever a moment survives, and the relaxation keeps the starting symmetry unless such an order lowers it. All this is at 0 K, for perfectly ordered crystals, without zero-point energy, spin–orbit coupling, a Hubbard U or long-range dispersion forces. VASP gives the energies, forces and stresses, and our own optimiser moves the atoms and the cell, with the stress corrected for the finite cutoff."}, "values": {"volume_Å3_per_atom": 14.17, "density_g_per_cm3": 4.06, "formation_energy_eV_per_atom": -0.558, "band_gap_eV": 0.0, "magnetic_order": "none"}, "structure": {"origin_choice": 2, "cell": {"a": 4.807, "b": 8.26, "c": 8.567}, "sites": [["Ti", "8a", 0.125, 0.125, 0.125], ["Si", "16f", 0.125, 0.462, 0.125]], "relaxed_in": "PBE", "starting_structure": "a measured one from the Crystallography Open Database", "before_relaxation": {"space_group": "Fddd", "origin_choice": 2, "cell": {"a": 4.8, "b": 8.268, "c": 8.552}, "sites": [["Ti", "8a", 0.125, 0.125, 0.125], ["Si", "16f", 0.125, 0.4617, 0.125]]}}, "measured": ["Measured at an unlisted temperature: a = 4.800 Å, b = 8.268 Å and c = 8.552 Å (Materials Research Society Symposia Proceedings 646 N4.3.1, 2001; COD 1532210). The relaxed volume is 0.2% larger. In the measured cell, the relaxed fractional coordinates put every atom within 0.01 Å of its measured place."], "notes_on_the_results": {"notes": ["Relaxed TiSi₂: space group Fddd, 6 atoms in the primitive cell, 14.17 Å³ per atom, 4.06 g/cm³", "Neighbours: Ti has 10 Si (4 at 2.56, 4 at 2.76 and 2 at 2.78 Å) and 4 Ti at 3.21 Å. Si has 5 Si (2 at 2.53, 1 at 2.69 and 2 at 2.80 Å) and 5 Ti (2 at 2.56, 2 at 2.76 and 1 at 2.78 Å).", "Formation energy: −0.558 eV per atom, from hcp Ti (space group P6_3/mmc) and Si (space group Fd-3m).", "Magnetism: no moments. No lower state came from starting with parallel spins.", "Band gap (PBE): none, so it is a metal. The density of states at the Fermi level, averaged over about 0.1 eV, is 0.39 per eV per atom."]}, "run_times": {"this_calculation": ["VASP, PBE single point, 4 runs (6 atoms): from 16 s (63 k-points, spin-polarised, light settings) to 40 s (288 k-points, spin-polarised, light settings) on 16 vCPUs, summing to 1.8 min.", "The learned potential PET-OMat, finite-difference Hessian to precondition DFT's relaxation, 2 runs (6 atoms): 9 to 10 s each on 4 vCPUs.", "VASP, PBE relaxation, 2 runs (6 atoms): 42 s (576 k-points, 2 steps) and 50 s (240 k-points, 3 steps) on 16 vCPUs (AMD EPYC).", "VASP, PBE single point with band energies (6 atoms, 8×8×8 k-mesh, bands at 223 k-points): 56 s on 16 vCPUs (AMD EPYC).", "Together these used 70 vCPU-minutes."]}}